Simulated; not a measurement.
{"material": "amorphous SiO₂/largely crystalline HfO₂ with an oxide layer of 50% Ta and 50% Tl", "family": "dipole layers between amorphous silica and largely crystalline hafnia", "design": {"dopant": "Tl", "codopant": "Ta", "share": 50}, "added_cations_1e14_per_cm2": {"Ta": 3.63, "Tl": 3.63}, "method": "Learned potentials made this structure. NEP89 quenched the two films, and PET-MAD relaxed them, and then, with every mass set to 25 u, melted the middle of the stack at 5000 K, held it at 3200 K for 4.5 ps, cooled it to 1400 K in 9 ps and then to 100 K, and relaxed it. r²SCAN at 500 eV (PAW, Γ point, dipole correction) then relaxed it for up to 12 steps, towards 0.12 eV/Å. Atoms tagged 0 stayed where the potentials put them, and those tagged 2 moved as one body. The undoped stacks' and crystalline oxides' values were calculated beforehand in the DFT code, with the same PAW files. A threshold shift is the vacuum step of a blank, which is the same stack with a layer of HfO₂, less this stack's.", "check_against_measurements": "This method missed its check: for six elements, differences between mean shifts were 0.32 V off, where 0.25 was allowed and predicting no change gives 0.44. That supports a large change's direction, and not its size. The other quantities are unchecked. No measured shift was compared for Tl.", "limits": "There is no silicon channel, gate metal or fixed charge, and the layer was put at the interface by hand. The potentials have no explicit long-range electrostatics. PET-MAD's energies favour large dipoles more than r²SCAN's do, so it probably exaggerates differences between layers. The slab's free faces can set its gap. The melt's height is fixed by an assumed volume for each oxide, which the added thickness mostly repeats.", "note": "This is one small glass. Its step scatters from glass to glass by 0.6 to 1.2 V, depending on the layer, so only the mean of many is a prediction. A state's shares are as the DFT code divides it among the atoms, and another division would give other shares.", "zero_of_the_shifts": "The blank only adds HfO₂ to HfO₂, which should shift nothing, yet its vacuum step lies 0.26 ± 0.05 V from that of the stack with no layer, for an unknown cause. So the zero of these shifts is unsure by about that much, and those from the blank were mostly more negative than the measured ones.", "threshold_shift_of_all_cells_V": {"mean": -0.627, "standard_error": 0.073, "cells": 128, "mean_from_the_stack_with_no_layer": -0.362}, "r2SCAN": {"vacuum_step_hafnia_less_silica_eV": -1.714, "slab_gap_eV": 3.205, "highest_filled_state_shares": {"O": 0.73, "Si": 0.03, "Hf": 0.0, "Tl": 0.23, "Ta": 0.0}, "lowest_empty_state_shares": {"O": 0.35, "Si": 0.0, "Hf": 0.11, "Tl": 0.45, "Ta": 0.08}, "threshold_shift_V": -0.147, "largest_force_left_eV_per_angstrom": 0.118, "dopants": {"Ta": {"effective_coordination_number": 5.12, "oxygen_bond_angstrom": 1.949, "share_of_its_oxygens_on_Si": 0.27, "share_of_its_oxygens_on_Hf": 0.59}, "Tl": {"effective_coordination_number": 3.01, "oxygen_bond_angstrom": 2.556, "share_of_its_oxygens_on_Si": 0.38, "share_of_its_oxygens_on_Hf": 0.54}}, "Si_O_Si_bridges": 42, "oxygens_on_one_Si": 12, "O_O_bonds": 0}, "structure_from_the_learned_potentials": {"cell_angstrom": [10.5, 10.5, 29.0], "elements": "O O O O Si O Si O O O O O Si O O Si Si Si O Si Si O O O Si O Si O O Si O O O Si O O O O O Si Si O O Si O O O O O Si Si O O O O O O Si Si O Si O O O Si Si O O Si O O Si O Hf Hf O O O O O O O O O O O O Hf O O Hf Hf O O O Hf Hf O O Hf O Hf Hf O Hf Hf Hf Hf O O Hf O Hf O O O O O O O O O O Hf O O O O Hf Hf Hf Hf O O O O Hf O Hf O O Hf O O O Tl O Ta O O O O O O Ta O O Tl Ta O Tl Tl Ta O", "tags": "01001111001000010100011011110001001000001110110010001011111100011010110121211222221112211222122211121112112111222212111121112122211212222221211111111111111111111111", "positions_angstrom": [[7.958, 3.794, 7.482], [6.088, 8.517, 9.872], [5.118, 6.359, 5.182], [9.864, 5.05, 5.931], [2.931, 9.66, 9.433], [0.893, 2.823, 9.646], [3.652, 5.018, 10.347], [6.397, 1.683, 11.788], [9.252, 0.925, 7.633], [0.346, 1.408, 5.5], [2.466, 6.178, 10.448], [6.62, 9.999, 7.496], [1.799, 3.466, 8.444], [5.679, 4.941, 7.27], [5.818, 0.955, 5.323], [10.115, 7.692, 11.826], [1.825, 1.175, 6.178], [2.425, 7.542, 11.315], [1.164, 7.209, 6.388], [4.845, 2.131, 5.873], [5.746, 4.946, 5.638], [6.521, 3.242, 9.544], [3.841, 4.18, 11.67], [1.703, 10.051, 6.183], [0.813, 1.363, 10.361], [0.034, 6.756, 13.11], [7.041, 1.055, 13.199], [6.595, 7.042, 11.845], [5.318, 7.782, 7.511], [0.31, 5.913, 6.962], [3.46, 8.271, 5.837], [5.006, 5.921, 9.986], [8.858, 8.914, 8.662], [5.643, 9.071, 8.445], [3.358, 8.678, 10.65], [2.117, 8.838, 8.262], [7.311, 4.863, 5.173], [4.976, 3.59, 5.121], [1.847, 2.175, 7.466], [2.095, 8.552, 6.663], [8.9, 7.302, 9.098], [0.998, 8.349, 11.321], [7.64, 0.757, 9.677], [9.296, 1.217, 6.004], [8.657, 0.953, 12.926], [3.202, 4.01, 9.094], [4.357, 10.012, 8.762], [9.771, 6.56, 7.988], [7.46, 6.553, 9.235], [6.4, 3.652, 7.954], [5.002, 7.804, 5.911], [8.697, 2.614, 5.427], [9.554, 6.94, 10.532], [8.28, 0.032, 5.454], [10.172, 0.322, 9.918], [8.658, 2.803, 11.08], [6.851, 4.986, 13.832], [8.914, 0.041, 8.942], [7.292, 2.143, 10.471], [8.977, 8.716, 12.335], [6.719, 10.214, 5.858], [3.318, 1.574, 5.6], [5.481, 2.404, 7.383], [0.46, 1.789, 11.93], [9.462, 2.29, 12.42], [8.514, 4.124, 5.985], [2.202, 0.508, 10.058], [6.064, 8.851, 5.234], [6.238, 6.923, 10.269], [0.194, 7.137, 15.982], [1.253, 4.799, 7.695], [9.071, 6.791, 16.008], [6.359, 2.352, 22.055], [8.992, 9.458, 19.711], [7.823, 2.35, 23.448], [9.292, 3.318, 13.659], [10.25, 3.972, 20.288], [1.106, 5.852, 22.058], [1.106, 9.357, 22.055], [1.108, 2.355, 22.065], [9.081, 9.365, 21.857], [3.87, 7.606, 23.814], [4.922, 0.659, 20.259], [6.805, 2.119, 14.408], [2.2, 2.511, 18.246], [6.676, 4.098, 23.877], [3.833, 9.366, 21.858], [7.334, 8.214, 13.228], [1.338, 0.566, 16.577], [3.868, 4.104, 23.824], [5.246, 7.6, 22.348], [7.828, 5.849, 23.446], [7.685, 9.768, 18.082], [1.431, 7.605, 23.867], [9.084, 2.353, 21.866], [5.24, 0.602, 22.347], [3.627, 2.343, 19.726], [2.442, 4.108, 20.134], [5.027, 4.063, 20.164], [10.49, 0.605, 22.35], [0.141, 9.457, 18.341], [6.625, 7.944, 18.1], [3.678, 9.124, 19.638], [6.681, 7.6, 23.873], [3.596, 5.771, 19.794], [6.322, 0.682, 18.754], [7.828, 9.354, 23.444], [0.968, 4.116, 18.727], [10.202, 5.746, 18.446], [10.274, 0.699, 20.147], [2.578, 5.852, 23.444], [6.355, 9.352, 22.058], [2.577, 2.354, 23.452], [9.116, 4.104, 23.821], [2.166, 5.777, 18.135], [1.424, 0.602, 23.876], [2.333, 7.554, 19.982], [7.724, 0.636, 20.195], [2.726, 6.123, 15.261], [2.519, 0.366, 19.429], [9.115, 0.602, 23.822], [10.178, 7.646, 20.156], [2.812, 8.276, 17.649], [8.648, 6.04, 19.739], [6.673, 0.602, 23.873], [5.48, 7.468, 16.512], [3.866, 0.605, 23.82], [1.427, 4.106, 23.879], [10.493, 7.605, 22.345], [8.862, 2.372, 19.787], [0.911, 7.491, 18.454], [10.492, 4.102, 22.353], [6.925, 5.878, 18.523], [9.083, 5.855, 21.861], [9.12, 7.606, 23.814], [3.835, 5.85, 21.861], [2.577, 9.357, 23.442], [3.833, 2.357, 21.866], [5.24, 4.099, 22.352], [8.226, 7.562, 14.837], [6.357, 5.848, 22.062], [3.743, 6.667, 16.827], [4.929, 7.471, 19.993], [7.449, 2.338, 18.276], [1.648, 8.976, 14.595], [3.696, 2.052, 12.29], [6.537, 10.035, 13.469], [7.769, 3.933, 14.84], [4.556, 5.194, 17.997], [7.684, 7.852, 19.937], [6.551, 3.969, 16.493], [8.531, 7.432, 17.396], [7.739, 4.13, 19.876], [4.991, 2.336, 18.239], [6.298, 4.048, 18.414], [8.893, 5.187, 15.809], [5.164, 9.518, 18.302], [9.871, 10.128, 15.293], [0.982, 0.85, 18.316], [10.23, 2.412, 18.202], [4.422, 3.162, 15.513], [3.481, 10.23, 15.617], [1.486, 7.214, 14.309], [2.765, 7.2, 12.85]]}, "structure_after_r2SCAN": {"cell_angstrom": [10.5, 10.5, 29.0], "elements": "O O O O Si O Si O O O O O Si O O Si Si Si O Si Si O O O Si O Si O O Si O O O Si O O O O O Si Si O O Si O O O O O Si Si O O O O O O Si Si O Si O O O Si Si O O Si O O Si O Hf Hf O O O O O O O O O O O O Hf O O Hf Hf O O O Hf Hf O O Hf O Hf Hf O Hf Hf Hf Hf O O Hf O Hf O O O O O O O O O O Hf O O O O Hf Hf Hf Hf O O O O Hf O Hf O O Hf O O O Tl O Ta O O O O O O Ta O O Tl Ta O Tl Tl Ta O", "tags": "01001111001000010100011011110001001000001110110010001011111100011010110121211222221112211222122211121112112111222212111121112122211212222221211111111111111111111111", "positions_angstrom": [[7.958, 3.794, 7.482], [6.084, 8.51, 9.874], [5.118, 6.359, 5.182], [9.864, 5.05, 5.931], [2.939, 9.657, 9.421], [0.903, 2.821, 9.648], [3.65, 5.027, 10.287], [6.416, 1.556, 11.747], [9.252, 0.925, 7.633], [0.346, 1.408, 5.5], [2.459, 6.186, 10.32], [6.62, 9.999, 7.496], [1.799, 3.466, 8.444], [5.679, 4.941, 7.27], [5.818, 0.955, 5.323], [10.158, 7.56, 11.855], [1.825, 1.175, 6.178], [2.448, 7.505, 11.252], [1.164, 7.209, 6.388], [4.845, 2.131, 5.873], [5.746, 4.946, 5.638], [6.525, 3.216, 9.545], [3.78, 4.208, 11.627], [1.703, 10.051, 6.183], [0.843, 1.343, 10.328], [0.14, 6.524, 13.039], [7.107, 0.899, 13.121], [6.646, 7.006, 11.834], [5.318, 7.782, 7.511], [0.31, 5.913, 6.962], [3.46, 8.271, 5.837], [5.017, 5.918, 9.977], [8.858, 8.914, 8.662], [5.643, 9.071, 8.445], [3.356, 8.682, 10.641], [2.117, 8.838, 8.262], [7.311, 4.863, 5.173], [4.976, 3.59, 5.121], [1.847, 2.175, 7.466], [2.095, 8.552, 6.663], [8.904, 7.303, 9.093], [1.015, 8.289, 11.376], [7.642, 0.717, 9.649], [9.296, 1.217, 6.004], [8.712, 0.819, 12.8], [3.222, 3.997, 9.053], [4.357, 10.012, 8.762], [9.771, 6.56, 7.988], [7.467, 6.554, 9.223], [6.4, 3.652, 7.954], [5.002, 7.804, 5.911], [8.697, 2.614, 5.427], [9.563, 6.926, 10.521], [8.28, 0.032, 5.454], [10.197, 0.306, 9.894], [8.67, 2.737, 11.05], [7.001, 5.01, 13.8], [8.928, 0.029, 8.929], [7.293, 2.093, 10.446], [9.031, 8.527, 12.488], [6.719, 10.214, 5.858], [3.318, 1.574, 5.6], [5.481, 2.404, 7.383], [0.513, 1.735, 11.9], [9.5, 2.184, 12.352], [8.514, 4.124, 5.985], [2.23, 0.51, 10.031], [6.064, 8.851, 5.234], [6.254, 6.918, 10.263], [0.419, 6.825, 15.974], [1.253, 4.799, 7.695], [9.285, 6.538, 16.01], [6.622, 1.987, 21.869], [9.229, 9.086, 19.515], [8.086, 1.984, 23.262], [9.363, 3.185, 13.606], [10.551, 3.536, 20.111], [1.368, 5.487, 21.872], [1.369, 8.992, 21.869], [1.371, 1.99, 21.879], [9.344, 9.0, 21.671], [4.132, 7.241, 23.628], [5.195, 0.334, 20.082], [6.886, 1.996, 14.304], [2.469, 2.138, 18.078], [6.939, 3.732, 23.691], [4.096, 9.001, 21.672], [7.381, 7.998, 13.346], [1.614, 0.227, 16.407], [4.131, 3.739, 23.638], [5.508, 7.235, 22.162], [8.091, 5.484, 23.26], [7.894, 9.397, 17.901], [1.694, 7.24, 23.681], [9.347, 1.988, 21.68], [5.502, 0.237, 22.161], [3.886, 1.974, 19.554], [2.71, 3.751, 19.953], [5.299, 3.684, 19.992], [10.753, 0.24, 22.164], [0.397, 9.108, 18.158], [6.78, 7.61, 18.024], [3.877, 8.75, 19.46], [6.944, 7.235, 23.687], [3.808, 5.429, 19.617], [6.576, 0.337, 18.578], [8.091, 8.989, 23.258], [1.234, 3.738, 18.548], [10.46, 5.337, 18.309], [10.529, 0.335, 19.962], [2.841, 5.487, 23.258], [6.618, 8.986, 21.872], [2.839, 1.988, 23.266], [9.378, 3.739, 23.635], [2.402, 5.42, 17.94], [1.687, 0.237, 23.69], [2.569, 7.18, 19.801], [7.985, 0.279, 20.001], [2.925, 5.837, 15.082], [2.774, 0.006, 19.274], [9.378, 0.236, 23.636], [10.415, 7.291, 19.959], [3.058, 7.914, 17.472], [8.874, 5.738, 19.535], [6.936, 0.237, 23.687], [5.72, 7.104, 16.376], [4.129, 0.24, 23.634], [1.69, 3.741, 23.693], [10.756, 7.24, 22.159], [9.13, 2.019, 19.602], [1.106, 7.113, 18.226], [10.755, 3.737, 22.167], [7.124, 5.551, 18.395], [9.346, 5.49, 21.675], [9.383, 7.241, 23.628], [4.098, 5.485, 21.675], [2.84, 8.992, 23.256], [4.096, 1.992, 21.68], [5.503, 3.734, 22.166], [8.43, 7.426, 14.946], [6.62, 5.483, 21.876], [3.974, 6.297, 16.646], [5.182, 7.117, 19.773], [7.687, 2.012, 18.11], [1.749, 8.684, 14.538], [3.717, 2.109, 12.287], [6.657, 9.87, 13.472], [7.847, 3.819, 14.737], [4.772, 4.835, 17.854], [7.89, 7.535, 19.838], [6.697, 3.709, 16.374], [8.842, 7.065, 17.492], [8.027, 3.797, 19.7], [5.224, 1.978, 18.043], [6.541, 3.713, 18.3], [9.042, 4.956, 15.754], [5.372, 9.182, 18.149], [10.04, 9.983, 15.093], [1.239, 0.481, 18.144], [10.482, 2.029, 17.999], [4.488, 2.712, 15.597], [3.688, 9.83, 15.454], [1.64, 6.931, 14.198], [2.889, 7.062, 12.736]]}, "run_times": ["melt and quench of 2 cells with the learned potential PET-MAD, 64 runs (164 atoms): 2,117 to 5,622 s each on 4 vCPUs (AMD EPYC, Intel Xeon).", "r²SCAN relaxation, 128 runs (164 atoms): 115 to 777 s each on 16 vCPUs (AMD EPYC, Intel Xeon).", "HSE06 single point, 4 runs (164 atoms): 643 to 810 s each on 16 vCPUs (AMD EPYC)."]}